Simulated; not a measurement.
{"series": "added I (1/12 for each (1×1) cell), on bare bcc (110) faces of the class: metal", "what_changes": "the material, and with it the slab's cell and thickness", "about": "These values are gathered from the members' own records, and the series may have further members that aren't given here. A pair of members is compared in the methods that have both. The methods disagree on it if two put it in opposite orders, each by more than any stated margin, and it's otherwise too close to tell if one is within that margin. Signs are counted likewise. A percentage is null where the mean size is within the margin. Agreement between methods doesn't show that they're right.", "quantities": [{"quantity": "the mean energy of 1/2 I₂(g) → I(surface), in eV", "methods_and_checks": ["r²SCAN+rVV10, on the lowest structures that a search on learned potentials and DFT's relaxations found. A mean or a change counts from the starting surface. RPBE and rev-vdW-DF2 are single points on the r²SCAN+rVV10 structures and lattice, and of those only rev-vdW-DF2 has dispersion. The cell keeps the untreated lattice, so a modified layer can be strained. Energies have no zero-point, thermal or spin–orbit terms, and none is a barrier. Against measurements, r²SCAN+rVV10 overbound atoms on metals by a mean 12% of their bonds (28% for halogens), where RPBE erred by 5%, and its shifts of levels were off by 38%. Both missed our marks."], "members": [{"member": "bare Nb(110), at 1.1 per nm²", "note": "The added atoms lie on the surface, and break none of its back bonds.", "r²SCAN+rVV10": -3.26, "RPBE": -2.44, "rev-vdW-DF2": -2.93}, {"member": "bare W(110), at 1.2 per nm²", "note": "The added atoms lie on the surface, and break none of its back bonds.", "r²SCAN+rVV10": -2.75, "RPBE": -1.96, "rev-vdW-DF2": -2.49}], "agreement": {"margin": 0.03, "all methods": {"on_each_member's_sign": {"agree": 2, "disagree": 0}, "on_each_pair's_order": {"agree": 1, "disagree": 0}}, "RPBE against r²SCAN+rVV10": {"on_each_member's_sign": {"agree": 2, "disagree": 0}, "on_each_pair's_order": {"agree": 1, "disagree": 0}, "mean_difference": 0.805, "mean_absolute_difference_as_percent_of_the_mean_size": 26.8, "mean_absolute_difference_in_changes_between_members_as_percent_of_their_mean_size": 5.9}, "rev-vdW-DF2 against r²SCAN+rVV10": {"on_each_member's_sign": {"agree": 2, "disagree": 0}, "on_each_pair's_order": {"agree": 1, "disagree": 0}, "mean_difference": 0.295, "mean_absolute_difference_as_percent_of_the_mean_size": 9.8, "mean_absolute_difference_in_changes_between_members_as_percent_of_their_mean_size": 13.7}}}, {"quantity": "the change of the work function, in eV", "methods_and_checks": ["r²SCAN+rVV10, on the lowest structures that a search on learned potentials and DFT's relaxations found. A mean or a change counts from the starting surface. RPBE and rev-vdW-DF2 are single points on the r²SCAN+rVV10 structures and lattice, and of those only rev-vdW-DF2 has dispersion. The cell keeps the untreated lattice, so a modified layer can be strained. Energies have no zero-point, thermal or spin–orbit terms, and none is a barrier. Against measurements, r²SCAN+rVV10 overbound atoms on metals by a mean 12% of their bonds (28% for halogens), where RPBE erred by 5%, and its shifts of levels were off by 38%. Both missed our marks."], "members": [{"member": "bare Nb(110), at 1.1 per nm²", "r²SCAN+rVV10": -0.27, "RPBE": -0.24, "rev-vdW-DF2": -0.25}, {"member": "bare W(110), at 1.2 per nm²", "r²SCAN+rVV10": -0.43, "RPBE": -0.4, "rev-vdW-DF2": -0.42}], "agreement": {"margin": 0.03, "all methods": {"on_each_member's_sign": {"agree": 2, "disagree": 0}, "on_each_pair's_order": {"agree": 1, "disagree": 0}}, "RPBE against r²SCAN+rVV10": {"on_each_member's_sign": {"agree": 2, "disagree": 0}, "on_each_pair's_order": {"agree": 1, "disagree": 0}, "mean_difference": 0.03, "mean_absolute_difference_as_percent_of_the_mean_size": 8.6, "mean_absolute_difference_in_changes_between_members_as_percent_of_their_mean_size": 0.0}, "rev-vdW-DF2 against r²SCAN+rVV10": {"on_each_member's_sign": {"agree": 2, "disagree": 0}, "on_each_pair's_order": {"agree": 1, "disagree": 0}, "mean_difference": 0.015, "mean_absolute_difference_as_percent_of_the_mean_size": 4.3, "mean_absolute_difference_in_changes_between_members_as_percent_of_their_mean_size": 6.3}}}]}